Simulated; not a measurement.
{"series": "Substitutes for C, and its vacancy, at the 90° Shockley partial (Si core; double period) in 3C-SiC", "what_changes": "the defect", "about": "These values are gathered from the members' own records, and the series may have further members that aren't given here. A pair of members is compared in the methods that have both. The methods disagree on it if two put it in opposite orders, each by more than any stated margin, and it's otherwise too close to tell if one is within that margin. Signs are counted likewise. A percentage is null where the mean size is within the margin. Agreement between methods doesn't show that they're right.", "quantities": [{"quantity": "the binding energy at the best place found, with the Fermi level at mid-gap unless a note says otherwise, in eV (positive for attraction)", "methods_and_checks": ["Plane-wave PAW DFT, on periodic arrays of dislocations 1 to 4 nm apart. r²SCAN relaxed the structures, and the other methods are single points. This kind of calculation missed its small check against measurements. In Si, r²SCAN binds neutral O 44% and neutral B 90% more strongly than measured, and neutral Au 53% more weakly, though measurements average over sites. A weaker check of sites, mostly against images of nitride alloys, passed with 9 of 10: in eight cases in GaN, AlN and diamond (four from one experiment) r²SCAN puts the solute on the observed side of the core, as its size alone would, and in GaN it picks the dislocation that gathers more Al, but not the one that gathers more Mg. Binding energies in other hosts, and the charge levels, are unchecked."], "members": [{"member": "vacancy", "note": "Its charge is +2 at the core and +2 in the perfect crystal.", "r²SCAN": 1.37, "HSE06": 1.3, "dielectric-dependent r²SCAN hybrid": 1.36}, {"member": "B", "note": "Its charge is +1 at the core and −1 in the perfect crystal.", "r²SCAN": 1.53, "HSE06": 1.78, "dielectric-dependent r²SCAN hybrid": 1.67}, {"member": "N", "note": "Its charge is +1 at the core and +1 in the perfect crystal.", "r²SCAN": 0.36, "HSE06": 0.37, "dielectric-dependent r²SCAN hybrid": 0.38}, {"member": "O", "note": "Its charge is +2 at the core and +2 in the perfect crystal.", "r²SCAN": 0.78, "HSE06": 0.76, "dielectric-dependent r²SCAN hybrid": 0.81}, {"member": "F", "note": "Its charge is +1 at the core and +2 in the perfect crystal. Its record lists doubts.", "r²SCAN": 2.24, "HSE06": 2.1, "dielectric-dependent r²SCAN hybrid": 2.3}, {"member": "Si", "r²SCAN": 2.34, "HSE06": 2.34, "dielectric-dependent r²SCAN hybrid": 2.4}, {"member": "P", "note": "Its charge is +1 at the core and +1 in the perfect crystal.", "r²SCAN": 1.6, "HSE06": 1.58, "dielectric-dependent r²SCAN hybrid": 1.64}, {"member": "S", "note": "Its charge is +2 at the core and +2 in the perfect crystal.", "r²SCAN": 1.25, "HSE06": 1.21, "dielectric-dependent r²SCAN hybrid": 1.28}, {"member": "Cl", "note": "Its charge is +3 at the core and +3 in the perfect crystal.", "r²SCAN": 1.48, "HSE06": 1.43, "dielectric-dependent r²SCAN hybrid": 1.52}], "agreement": {"margin": 0.03, "all methods": {"on_each_member's_sign": {"agree": 9, "disagree": 0}, "on_each_pair's_order": {"agree": 35, "disagree": 1}}, "HSE06 against r²SCAN": {"on_each_member's_sign": {"agree": 9, "disagree": 0}, "on_each_pair's_order": {"agree": 35, "disagree": 1}, "mean_difference": -0.00889, "mean_absolute_difference_as_percent_of_the_mean_size": 4.6, "mean_absolute_difference_in_changes_between_members_as_percent_of_their_mean_size": 14.6}, "dielectric-dependent r²SCAN hybrid against r²SCAN": {"on_each_member's_sign": {"agree": 9, "disagree": 0}, "on_each_pair's_order": {"agree": 35, "disagree": 0, "too_close_to_tell": 1}, "mean_difference": 0.0456, "mean_absolute_difference_as_percent_of_the_mean_size": 3.3, "mean_absolute_difference_in_changes_between_members_as_percent_of_their_mean_size": 6.0}}}]}